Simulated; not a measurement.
{"formula": "Ca2PdSn", "space_group": "Amm2", "property": "Mössbauer parameters", "of": {"nucleus": "119Sn"}, "method": {"name": "r²SCAN", "program": "dft", "known_error": "In our tests its isomer shifts missed 27 measured ones by 0.12 mm/s on average, and its splittings were typically a quarter off, and too large for tin(II)."}, "notes": ["The parameters are for atoms at rest. Velocities are for the γ ray of 23.87 keV. The splitting has the sign of eQVzz, for the excited level's tabulated quadrupole moment Q of −132 mb (Stone, IAEA, INDC(NDS)-0833, 2021).", "The isomer shift is against CaSnO₃ or SnO₂, from the density at the nucleus by a straight line that is fitted to the measured shifts of 27 sites. How well it ranks similar crystals hasn't been tested.", "Spin–orbit coupling is left out, which can move the gradients at and beside Sn. In our tests it moved some heavy elements' by next to nothing, and Bi's in Bi₂Se₃ by over half."], "structure": {"cell": {"a": 4.383, "b": 4.708, "c": 10.747}, "sites": [["Ca", "2a", 0, 0, 0], ["Ca", "2b", 0.5, 0, 0.2845], ["Pd", "2a", 0, 0, 0.7192], ["Sn", "2b", 0.5, 0, 0.5823]], "relaxed_in": "r²SCAN", "starting_structure": "a guess, made by putting other elements into a known structure and scaling its cell"}, "values": {"sites": {"Sn": {"isomer_shift_mm_per_s": 1.9, "quadrupole_splitting_mm_per_s": 0.99, "Vzz_1e21_V_per_m2": -11.7, "asymmetry": 0.38, "Vzz_axis": "along b"}}}, "ground_state": {"method": "r²SCAN", "program": "dft", "energy_above_hull_meV_per_atom": 128, "magnetic_order": "none"}, "notes_on_the_results": {"notes": ["By Löwdin's projections, Sn's valence shell holds 1.45 s and 3.37 p electrons, of which the p orbital along the axis of Vzz holds 1.26 electrons, and the two across it 1.05 each on average. These counts move charge from anions to cations, so they compare only between sites with like neighbours, and to about 0.03 electron. In our tests such counts followed large changes of a gradient, but not always those of about 10%. In a few test crystals an s electron was worth about +3.6 mm/s of shift, and a p electron −0.4."]}, "run_times": {"this_property": ["r²SCAN single point with electric field gradients, 2 runs (4 atoms): 21 s (3,744 k-points) and 41 s (9,216 k-points) on 16 vCPUs (AMD EPYC).", "r²SCAN single point (4 atoms, 2,000 k-points): 53 s on 4 vCPUs (AMD EPYC).", "Together these used 20 vCPU-minutes."]}}